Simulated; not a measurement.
{"formula": "MgCu3", "space_group": "I4/mmm", "property": "Bader charges", "method": {"name": "r²SCAN, with Bader's analysis of the density", "program": "our DFT code", "known_error": "In our tests on over 100 crystals, our DFT code's and VASP's mean charges of an element differed by 0.01 e in the median, and by about 0.3 e at most, in perchlorates, where our DFT code's match a calculation with all the electrons."}, "notes": ["A Bader charge is not an oxidation state: in a salt it's usually smaller, and in an alloy it also counts how the atoms share the space.", "Our own script averages the atoms' charges, and gives any maximum of the density on a bond between two like atoms of a non-metal or metalloid to those atoms.", "Electrons between the atoms, as in an electride, count as an atom's unless the density has a maximum there."], "caution": "The crystal's structure or ground state is in some doubt; see the notes after the results.", "structure": {"cell": {"a": 3.725, "c": 7.45}, "sites": [["Mg", "2a", 0, 0, 0], ["Cu", "2b", 0, 0, 0.5], ["Cu", "4d", 0, 0.5, 0.25]], "relaxed_in": "r²SCAN", "starting_structure": "a calculated one from the Alexandria database"}, "values": {"mean_charges_e": {"Mg": 1.58, "Cu": -0.53}, "mean_basin_volumes_Å3": {"Mg": 5.2, "Cu": 15.5}}, "ground_state": {"method": "r²SCAN", "program": "our DFT code", "energy_above_hull_meV_per_atom": 67, "magnetic_order": "none"}, "notes_on_the_results": {"notes": ["The remaining notes are on the crystal's structure and ground state.", "The crystal's relaxation began in space group Immm with 4 atoms in the primitive cell, and ended within 0.03 Å of the higher symmetry of space group I4/mmm.", "Another structure of this formula, one built by analogy with a form of MgAu₃, in space group P6_3/mmc, lies 9 meV per atom below the crystal."]}, "run_times": {"this_property": ["Our DFT code, r²SCAN single point with Bader charges (4 atoms, 3,888 k-points): 26 s on 4 vCPUs (Intel Xeon)."]}}